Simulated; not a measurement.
{"formula": "SiO2", "space_group": "I4/mcm", "property": "band gap", "method": {"name": "HSE06, without phonons or spin–orbit coupling, but for the values that name the coupling", "program": "dft"}, "notes": ["Coordinates of k are in the reciprocal axes of the conventional cell."], "caution": "The crystal's structure or ground state is in some doubt; see the notes after the results.", "structure": {"cell": {"a": 10.121, "c": 8.546}, "sites": [["Si", "16l", 0.1448, 0.6448, 0.1875], ["O", "8e", 0.25, 0.25, 0.25], ["O", "8h", 0.1442, 0.6442, 0], ["O", "16j", 0.3149, 0, 0.25]], "relaxed_in": "r²SCAN", "starting_structure": "a calculated one from the Open Quantum Materials Database"}, "values": {"band_gap_eV": 7.26, "gap_type": "indirect, but nearly direct", "valence_top_at": "zone-boundary point k = (1, 0, 0)", "conduction_bottom_at": "Γ", "least_direct_gap_eV": 7.28, "least_direct_gap_at": "Γ", "band_gap_with_spin_orbit_eV": 7.26}, "measured": ["Measured on SiO2 (amorphous): band gap 8.9 eV (approximate).", "Measured on SiO2 (amorphous, fused silica): band gap 8.9 eV.", "Measured on SiO2 (phase not stated): band gap 9.0 eV (300 K).", "Measured on SiO2 (P42/mnm): optical gap 8.75 eV (single crystal, 290 K, optical absorption threshold)."], "ground_state": {"method": "r²SCAN", "program": "dft", "energy_above_hull_meV_per_atom": 23, "band_gap_eV": 6.24, "magnetic_order": "none"}, "notes_on_the_results": {"notes": ["Spin–orbit coupling doesn't change the gap in r²SCAN on this structure, and so is taken not to change HSE06's.", "The remaining notes are on the crystal's structure and ground state.", "The crystal lies 23 meV per atom above another structure of this formula, a measured one (COD 9005017) in space group P3_221."], "on_the_method": {"known_error": "In our tests on 19 crystals other than halides to which it gave over 6 eV, HSE06 missed the measured gap, mostly an edge of absorption, by 0.65 eV on average, and was usually too narrow."}}, "run_times": {"this_property": ["HSE06 single point with band energies (24 atoms, 3×3×3 k-mesh, bands at 5 k-points): 28 s on 16 vCPUs (Intel Xeon).", "r²SCAN+SOC single point with band energies (24 atoms, 3×3×3 k-mesh, with a search for the band edges over many further k-points): 15 s on 16 vCPUs (Intel Xeon).", "Together these used 11 vCPU-minutes.", "Of these, the runs added for a study of the band edges with spin–orbit coupling (methods run: r²SCAN+SOC) used 4.0 vCPU-minutes.", "A calculation may also rest on runs that weren't added for it."]}}